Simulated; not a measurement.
{"formula": "CoPtZnGa", "space_group": "F-43m", "property": "plasma frequency and Fermi velocity", "method": {"name": "r²SCAN", "program": "The DFT code and BoltzTraP2 26.3.1", "known_error": "In our tests on 28 metals, its plasma frequencies missed the measured ones by 13% in the median and were mostly too high, most of all in the magnets Fe and FeSn, at 1.7 and 2.6 times the measured."}, "notes": ["BoltzTraP2 interpolated the bands from 4641 irreducible k-points. The sums over the Fermi surface are at 300 K, without spin–orbit coupling, averaged over magnetic domains. The plasma frequency is Drude's, unscreened. All electrons are taken to have one mean free path λ, which isn't calculated. Correlations that make electrons heavier are left out.", "These are the figures of the magnetic order that is given, and can change much with that order.", "The remaining notes are on the crystal's structure and ground state.", "r²SCAN puts the magnetic metals Cr, Fe and Co too low in energy beside many of their compounds, so one that has been made can seem unstable, most of all where that element is among its competing phases.", "r²SCAN can give a metal moments that are too large, or that the real one lacks, and can choose the wrong order."], "caution": "The crystal's structure or ground state is in some doubt; see the notes after the results.", "values": {"plasma_frequency_eV": 4.23, "rms_fermi_velocity_1e5_m_per_s": 6.46, "resistivity_times_mean_free_path_1e-16_ohm_m2": 18.4}, "structure": {"cell": {"a": 5.977}, "sites": [["Co", "4a", 0, 0, 0], ["Pt", "4b", 0.5, 0.5, 0.5], ["Zn", "4c", 0.25, 0.25, 0.25], ["Ga", "4d", 0.75, 0.75, 0.75]], "relaxed_in": "r²SCAN", "starting_structure": "a calculated one from the Open Quantum Materials Database"}, "ground_state": {"method": "r²SCAN", "program": "dft", "energy_above_hull_meV_per_atom": 30, "magnetic_order": "antiferromagnetic"}, "notes_on_the_results": {"notes": ["On their own k-mesh, these sums have 0.22 states per eV and atom at the Fermi level.", "The remaining notes are on the crystal's structure and ground state.", "In its magnetic order, a distortion strains the crystal by up to 2.0%, which is averaged out in the structure that is given."]}, "run_times": {"this_property": ["r²SCAN single point with band energies, 23 runs (16 atoms, 1,024 k-points, spin-polarised): from 74 s (bands at 100 k-points) to 3.5 min (bands at 515 k-points) on 16 vCPUs, summing to 49 min.", "BoltzTraP2, band interpolation and Boltzmann transport, 5 runs (16 atoms, 12 bands): from 12 s (100 irreducible k-points) to 26 s (1,590 irreducible k-points) on 4 vCPUs (Intel Xeon), summing to 96 s.", "BoltzTraP2, band interpolation and Boltzmann transport (16 atoms, 12 bands, 4,641 irreducible k-points): 1.9 min on 32 vCPUs (AMD EPYC).", "Together these used 14 vCPU-hours."]}}